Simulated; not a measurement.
{"formula": "Hf6ZrTi2", "space_group": "P6/mmm", "property": "plasma frequency and Fermi velocity", "method": {"name": "r²SCAN", "program": "The DFT code and BoltzTraP2 26.3.1", "known_error": "In our tests on 28 metals, its plasma frequencies missed the measured ones by 13% in the median and were mostly too high, most of all in the magnets Fe and FeSn, at 1.7 and 2.6 times the measured."}, "notes": ["BoltzTraP2 interpolated the bands from 560 irreducible k-points. The sums over the Fermi surface are at 300 K, without spin–orbit coupling. The plasma frequency is Drude's, unscreened. All electrons are taken to have one mean free path λ, which isn't calculated. Correlations that make electrons heavier are left out.", "These are the figures of the magnetic order that is given, and can change much with that order.", "The remaining notes are on the crystal's structure and ground state.", "r²SCAN can give a metal moments that are too large, or that the real one lacks, and can choose the wrong order."], "values": {"plasma_frequency_eV": 2.79, "rms_fermi_velocity_1e5_m_per_s": 2.99, "resistivity_times_mean_free_path_1e-16_ohm_m2": 20.3, "lowest_plasma_frequency_eV": 2.51, "highest_plasma_frequency_eV": 2.92, "resistivity_times_mean_free_path_along_best_axis_1e-16_ohm_m2": 18.4, "resistivity_times_mean_free_path_along_worst_axis_1e-16_ohm_m2": 25.6}, "structure": {"cell": {"a": 4.927, "c": 9.147}, "sites": [["Hf", "2e", 0, 0, 0.3372], ["Hf", "4h", "1/3", "2/3", 0.1731], ["Zr", "1a", 0, 0, 0], ["Ti", "2d", "1/3", "2/3", 0.5]], "relaxed_in": "r²SCAN", "starting_structure": "a calculated one from the Alexandria database"}, "ground_state": {"method": "r²SCAN", "program": "dft", "energy_above_hull_meV_per_atom": 60, "magnetic_order": "antiferromagnetic"}, "notes_on_the_results": {"notes": ["The plasma frequency is 2.92 eV in the ab plane and 2.51 along c, with a root mean square of 2.79. On their own k-mesh, these sums have 0.71 states per eV and atom at the Fermi level.", "The resistivity times λ is 18.4 × 10⁻¹⁶ Ω m² in the ab plane and 25.6 along c, with a harmonic mean of 20.3."]}, "run_times": {"this_property": ["r²SCAN single point with band energies, 7 runs (9 atoms, 600 k-points, spin-polarised): from 39 s (bands at 42 k-points) to 5.8 min (bands at 320 k-points) on 16 vCPUs (Intel Xeon), summing to 13 min.", "BoltzTraP2, band interpolation and Boltzmann transport, 4 runs (9 atoms, 18 bands): from 4 s (42 irreducible k-points) to 8 s (560 irreducible k-points) on 4 vCPUs (AMD EPYC), summing to 23 s.", "Together these used 3.6 vCPU-hours."]}}